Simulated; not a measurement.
{"formula": "Cs2Mg(H2P2O7)2·2H2O", "space_group": "P-1", "property": "refractive index and optical absorption", "method": {"name": "r²SCAN by independent particles, moved to HSE06's gap, without excitons, local fields, phonons or spin–orbit coupling", "program": "dft", "known_error": "In our tests on 54 crystals with direct gaps over 1.2 eV, it missed the refractive index measured below the gap by 3% on average, while Abbe numbers were about a quarter too high, and absorption near the edge was often only half the measured."}, "notes": ["The onsets share the error of HSE06's gap. In our tests on 19 crystals other than halides to which it gave over 6 eV, HSE06 missed the measured gap, mostly an edge of absorption, by 0.65 eV on average, and was usually too narrow.", "The remaining notes are on the crystal's structure and ground state.", "The gap in r²SCAN is typically 20 to 30% too narrow, by our tests."], "structure": {"cell": {"a": 7.057, "b": 7.459, "c": 7.98, "alpha": 83.64, "beta": 68.87, "gamma": 87.53}, "sites": [["Cs", "2i", 0.4099, 0.795, 0.2207], ["Mg", "1a", 0, 0, 0], ["H", "2i", 0.1164, 0.1952, 0.6553], ["H", "2i", 0.1271, 0.3226, 0.7971], ["H", "2i", 0.2224, 0.471, 0.0489], ["H", "2i", 0.3995, 0.2498, 0.4041], ["P", "2i", 0.1277, 0.2457, 0.2612], ["P", "2i", 0.2732, 0.6958, 0.7532], ["O", "2i", 0.0797, 0.2054, 0.784], ["O", "2i", 0.1136, 0.7233, 0.6482], ["O", "2i", 0.1665, 0.1219, 0.1162], ["O", "2i", 0.1977, 0.1819, 0.4144], ["O", "2i", 0.2228, 0.4356, 0.1764], ["O", "2i", 0.2374, 0.5095, 0.854], ["O", "2i", 0.2557, 0.8487, 0.8651], ["O", "2i", 0.473, 0.7031, 0.5839]], "relaxed_in": "r²SCAN", "starting_structure": "a measured one from the Crystallography Open Database"}, "values": {"refractive_index_at_long_wavelengths": 1.53, "electronic_permittivity": 2.33, "refractive_index_at_589_nm": 1.54, "refractive_index_at_589_nm_by_polarisation": {"at 45° from a": 1.52, "at 45° from b": 1.53, "at 22° from c": 1.56}, "birefringence_at_long_wavelengths": 0.037, "birefringence_at_589_nm": 0.037, "abbe_number": 85, "onset_of_direct_absorption_at_1_per_μm_eV": 8.19, "onset_above_band_gap_eV": 0.89, "onset_of_direct_absorption_at_10_per_μm_eV": 9.17, "direct_absorption_at_589_nm_per_μm": 0, "efficiency_of_an_ideal_solar_cell_0.5_μm_thick_by_direct_absorption_percent": 0.0}, "ground_state": {"method": "r²SCAN", "program": "dft", "energy_above_hull_meV_per_atom": 0, "magnetic_order": "none"}, "notes_on_the_results": {"notes": ["Every transition is moved up by 1.14 eV, which makes the least direct gap 7.32 eV, as in HSE06. The band gap in HSE06 is 7.30 eV, and without phonons nothing is absorbed between the two.", "The transition across r²SCAN's least direct gap, at Γ, is weak: its Kane energy 2|p|²/m is 0.09 eV, as a mean over polarisations. The first transition at that point whose mean Kane energy is 1 eV or more lies 1.48 eV higher.", "Direct absorption that is under 1 per μm, but can still matter in a thick piece, begins at the least direct gap of 7.32 eV.", "Some polarisation reaches 1 per μm at 8.10 eV, and at 8.48 eV all of them do, a spread of 0.38 eV. The first polarisation lies at 21° from b and the last at 9° from c, 82° apart.", "Up to 14 eV, the mean ε₂, smoothed, has a peak of 2.3 at 11.9 eV."]}, "run_times": {"this_property": ["HSE06 single point with band energies (31 atoms, 18 k-points, bands at 6 k-points): 29 s on 16 vCPUs (AMD EPYC).", "r²SCAN single point with independent-particle optics, 2 runs (31 atoms, 48 k-points): 20 s (1 k-point for the optics, 61 empty bands) and 4.8 min (93 empty bands) on 16 vCPUs (AMD EPYC).", "Together these used 90 vCPU-minutes."]}}